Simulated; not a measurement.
{"formula": "AcBi3S6", "space_group": "P2_1/m", "property": "orbital make-up of the electronic states", "method": {"name": "r²SCAN+rVV10, with Löwdin's projections of the states", "program": "our DFT code", "known_error": "In our tests on 61 crystals, our DFT code and VASP agreed within 0.05 eV on a centre and 1 point on a share nine times in ten, but another choice of orbitals often changes a share by 10 to 60% of itself, and typically moves a centre by 0.1 eV, or by 0.3 for an early metal's d and 0.7 for a metal's p."}, "notes": ["Our DFT code projects the states on free atoms' orbitals, made orthogonal by Löwdin's method, and our own script averages over energy, so counts and shares are approximate.", "A shell's centre is the mean energy of the middle 80% of its filled states, over all its element's atoms, and its marks are the means around their 10% and 90% points. Its count includes its share of the bonds, so a formally empty shell has one too.", "Energies are from the valence-band top, and states are counted down to −12 eV, or −17 for Bi 6s, Bi 6p, Ac 6d and S 3p. A shell may have gaps between its marks, so its centre is a mean and needn't be a level. Weight in a distant band can pull a mark far out, and the centre too.", "The shares of the highest filled and the lowest empty state are means over any states that are degenerate with them. Those within 0.3 eV can differ, since a flatter band nearby can outweigh that state.", "The rest of the states lies in shells that aren't named, such as most elements' outer s, or in no orbital, as between the atoms. Most metals' empty p shells aren't projected on, so their neighbours' counts and shares take in part of that weight.", "The d shell of Ac is wide enough to take in part of the neighbours' states, so its weight in the filled states can be too high.", "The f shell of Ac is empty in the free atom, so its count is mixed in from other states, and its weight in the filled states depends much on the projection.", "These states are calculated without spin–orbit coupling, which would split Bi 6p.", "The remaining notes are on the crystal's structure and ground state.", "Without spin–orbit coupling, the gap in r²SCAN+rVV10 of a compound of Pb, Bi or Po can be far wider than the real one, as it is in PbTe and Bi₂Te₃.", "With spin–orbit coupling a gap in r²SCAN+rVV10 is usually too narrow, so it needn't be nearer the real one than the gap without."], "structure": {"cell": {"a": 11.604, "b": 4.088, "c": 11.766, "beta": 107.63}, "sites": [["Bi", "2e", 0.0551, 0.25, 0.1645], ["Bi", "2e", 0.3445, 0.25, 0.9042], ["Bi", "2e", 0.814, 0.25, 0.5206], ["Ac", "2e", 0.4545, 0.25, 0.3059], ["S", "2e", 0.0256, 0.25, 0.3835], ["S", "2e", 0.0996, 0.25, 0.9259], ["S", "2e", 0.3816, 0.25, 0.5353], ["S", "2e", 0.5745, 0.25, 0.8969], ["S", "2e", 0.6994, 0.25, 0.2486], ["S", "2e", 0.7572, 0.25, 0.7247]], "relaxed_in": "r²SCAN+rVV10", "starting_structure": "a calculated one from the Open Quantum Materials Database"}, "values": {"filled_shells": {"Bi 6s": {"electrons_per_atom": 2.0, "centre_eV": -9.83, "lower_mark_eV": -13.3, "upper_mark_eV": -2.8}, "Bi 6p": {"electrons_per_atom": 2.1, "centre_eV": null, "lower_mark_eV": null, "upper_mark_eV": -1.8}, "Ac 6d": {"electrons_per_atom": 1.8, "centre_eV": null, "lower_mark_eV": null, "upper_mark_eV": -1.0}, "Ac 5f": {"electrons_per_atom": 0.5, "centre_eV": -2.88, "lower_mark_eV": -10.9, "upper_mark_eV": -0.6}, "S 3p": {"electrons_per_atom": 4.7, "centre_eV": -2.08, "lower_mark_eV": -4.6, "upper_mark_eV": -0.6}}, "shares_within_0.3_eV_of_the_valence_band_top_percent": {"S 3p": 81, "Bi 6s": 11, "Bi 6p": 3, "Ac 6d": 1, "Ac 5f": 1, "the rest": 2}, "shares_within_0.3_eV_of_the_conduction_band_bottom_percent": {"Bi 6p": 67, "S 3p": 12, "Ac 6d": 3, "Ac 5f": 1, "Bi 6s": 1, "the rest": 17}, "shares_of_the_highest_filled_state_percent": {"S 3p": 87, "Bi 6s": 7, "Bi 6p": 3, "Ac 5f": 1, "the rest": 2}, "shares_of_the_lowest_empty_state_percent": {"Bi 6p": 66, "S 3p": 10, "Ac 6d": 3, "Bi 6s": 1, "the rest": 20}}, "ground_state": {"method": "r²SCAN+rVV10", "program": "our DFT code", "energy_above_hull_meV_per_atom": 0, "magnetic_order": "none"}, "notes_on_the_results": {"notes": ["Part of Bi 6p lies far down, among the s bands, which pull its lower mark down to −11.9 eV, and can pull its centre too, which comes out at −4.15 eV, so neither is given as a value.", "Part of Ac 6d lies far down, among the s bands, which pull its lower mark down to −12.5 eV, and can pull its centre too, which comes out at −4.24 eV, so neither is given as a value."]}, "run_times": {"this_property": ["Our DFT code, r²SCAN+rVV10 single point with density of states (20 atoms, 54 k-points, 350-point k-mesh for the density of states): 1.7 min on 16 vCPUs (Intel Xeon)."]}}